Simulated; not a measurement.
{"formula": "SrZn2In2", "space_group": "I4/mmm", "property": "optical response and colour of a metal", "method": {"name": "r²SCAN", "program": "dft", "known_error": "In our tests on 21 metals, its reflectance near 633 nm missed the measured one by 4 percentage points in the median, but by 19 to 28 in copper, TiN and AuAl₂, and in an earlier test by 38 in VN."}, "notes": ["The spectrum is that of independent particles, without local fields or spin–orbit coupling. The free electrons' damping isn't calculated, but taken as 0.1 eV. The transitions between bands are smeared by 0.1 eV, and their lifetimes, which would smooth peaks and dips, are left out.", "A reflectance is a flat surface's at normal incidence, and the colour is that of its mirror reflection in daylight. They and ε are means over polarisations. The film is free-standing and has that mean ε, and the sunlight is AM1.5G. The sphere is far smaller than the wavelength, and a value for a range is a mean over photon energy. The dip is the lowest clear local minimum from 390 to 750 nm, and its place is only rough.", "The lowest plasmon is taken as the first energy at which ε₁ rises through zero with an ε₂ under 2, or under 5 if that zero is sharp. The strongest peak of energy loss can lie far higher. Over 8 eV ε₁ often grazes zero, so the plasmon can be many eV wide, and another zero could have counted. Its energy hasn't been tested against measurement."], "caution": "The crystal's structure or ground state is in some doubt; see the notes after the results.", "values": {"unscreened_plasma_energy_of_free_electrons_eV": 5.86, "least_unscreened_plasma_energy_over_polarisations_eV": 5.71, "polarisation_of_plasmon_and_onset": "none, as they are those of the mean ε", "lowest_plasmon_eV": 11.07, "interband_onset_eV": null, "reflectance_percent": {"450 nm": 56, "550 nm": 58, "633 nm": 56, "650 nm": 55}, "permittivity_at_633_nm": {"ε1": -3.0, "ε2": 24}, "dip_in_reflectance": {"wavelength_nm": 700, "reflectance_percent": 51}, "interband_ε2": {"0.5 eV": 32, "0.75 eV": 23, "1 eV": 15, "1.25 eV": 16, "1.5 eV": 16, "2 eV": 22, "3 eV": 15, "5 eV": 3.7}, "plasmonic_quality_−ε1/ε2_at_633_nm": 0.13, "colour_CIELAB": {"L*": 81, "a*": 0, "b*": 2, "C*": 2}, "sunlight_absorbed_by_an_opaque_piece_percent": 37, "daylight_through_a_10_nm_film_percent": 23, "width_of_hyperbolic_range_eV": 0.0, "absorption_of_a_small_sphere_in_water_um2_per_um3": {"400 to 700 nm": 15, "700 to 1350 nm": 7.1}, "mean_interband_ε2_from_800_to_2500_nm": 19}, "structure": {"cell": {"a": 4.583, "c": 11.529}, "sites": [["Sr", "2a", 0, 0, 0], ["Zn", "4d", 0, 0.5, 0.25], ["In", "4e", 0, 0, 0.3763]], "relaxed_in": "r²SCAN", "starting_structure": "a calculated one from the Alexandria database"}, "ground_state": {"method": "r²SCAN", "program": "dft", "energy_above_hull_meV_per_atom": 77, "magnetic_order": "none"}, "notes_on_the_results": {"notes": ["The free electrons' plasma energy is 5.86 eV (5.7 across c and 6.1 along c). The mean ε₁ first rises through zero at 1.66 eV, but with an ε₂ of 18 that is too damped to count as a plasmon. The lowest zero that is sharp, or has little loss, is the plasmon at 11.07 eV.", "Up to 8 eV, the mean ε₂ of the transitions between bands has a local peak of 24 at 1.9 eV. It is already over 1 at 0.3 eV, the lowest energy that is looked at, so no onset is given. A clear window, in which it stays under 1 just above the plasmon, is looked for only where the plasmon lies under 5 eV.", "At 633 nm, by axis, ε is −6.4 + 30i across c and 3.7 + 13i along c. Depending on the polarisation, it reflects 64% across c and 42% along c, a contrast of 22 points.", "Between 0.5 and 5 eV, a small sphere of it in water absorbs with its most prominent peak at 1.68 eV, where its cross-section for each volume is 12 μm² per μm³ and ε is −3.4 + 8.7i for the polarisation that absorbs most. By 5 eV that cross-section has risen further, to 134. The sphere's plasmon needs ε₁ near −3.5 and a small ε₂.", "From 1.88 eV to 2.28 eV, ε₁ is negative for one polarisation and positive for another, and that is the widest of several such stretches. But to count as hyperbolic it has to be larger in size than ε₂ in both, and no such range is 0.05 eV wide. Within that stretch it comes nearest at 2.00 eV, where ε is −8.5 + 27i across c and 4.2 + 14i along c.", "The remaining notes are on the crystal's structure and ground state.", "Another structure of this formula, one built by analogy with a form of SrHg₂In₂, in space group I4/mmm too but with its atoms arranged differently, lies 53 meV per atom below the crystal."]}, "run_times": {"this_property": ["r²SCAN single point with independent-particle optics (5 atoms, 512 k-points, 71 bands, k·p interpolation between the k-points): 1.7 min on 4 vCPUs (Intel Xeon)."]}}